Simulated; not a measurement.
{"formula": "BaZnIn3", "space_group": "I4mm", "property": "optical response and colour of a metal", "method": {"name": "r²SCAN", "program": "dft", "known_error": "In our tests on 21 metals, its reflectance near 633 nm missed the measured one by 4 percentage points in the median, but by 19 to 28 in copper, TiN and AuAl₂, and in an earlier test by 38 in VN."}, "notes": ["The spectrum is that of independent particles, without local fields or spin–orbit coupling. The free electrons' damping isn't calculated, but taken as 0.1 eV. The transitions between bands are smeared by 0.1 eV, and their lifetimes, which would smooth peaks and dips, are left out.", "A reflectance is a flat surface's at normal incidence, and the colour is that of its mirror reflection in daylight. They and ε are means over polarisations. The film is free-standing and has that mean ε, and the sunlight is AM1.5G. The sphere is far smaller than the wavelength, and a value for a range is a mean over photon energy. The dip is the lowest clear local minimum from 390 to 750 nm, and its place is only rough.", "The lowest plasmon is taken as the first energy at which ε₁ rises through zero with an ε₂ under 2, or under 5 if that zero is sharp. The strongest peak of energy loss can lie far higher. Over 8 eV ε₁ often grazes zero, so the plasmon can be many eV wide, and another zero could have counted. Its energy hasn't been tested against measurement."], "caution": "The crystal's structure or ground state is in some doubt; see the notes after the results.", "values": {"unscreened_plasma_energy_of_free_electrons_eV": 4.94, "least_unscreened_plasma_energy_over_polarisations_eV": 3.93, "polarisation_of_plasmon_and_onset": "across c", "lowest_plasmon_eV": 10.62, "interband_onset_eV": null, "reflectance_percent": {"450 nm": 63, "550 nm": 56, "633 nm": 57, "650 nm": 58}, "permittivity_at_633_nm": {"ε1": -2.1, "ε2": 22}, "dip_in_reflectance": {"wavelength_nm": 560, "reflectance_percent": 56}, "interband_ε2": {"0.5 eV": 43, "0.75 eV": 20, "1 eV": 16, "1.25 eV": 19, "1.5 eV": 30, "2 eV": 21, "3 eV": 14, "5 eV": 4.2}, "plasmonic_quality_−ε1/ε2_at_633_nm": 0.1, "colour_CIELAB": {"L*": 80, "a*": 2, "b*": -5, "C*": 6}, "sunlight_absorbed_by_an_opaque_piece_percent": 39, "daylight_through_a_10_nm_film_percent": 20, "width_of_hyperbolic_range_eV": 0.0, "absorption_of_a_small_sphere_in_water_um2_per_um3": {"400 to 700 nm": 13, "700 to 1350 nm": 5.3}, "mean_interband_ε2_from_800_to_2500_nm": 22}, "structure": {"cell": {"a": 4.781, "c": 11.999}, "sites": [["Ba", "2a", 0, 0, 0], ["Zn", "2a", 0, 0, 0.3855], ["In", "2a", 0, 0, 0.6099], ["In", "4b", 0, 0.5, 0.2611]], "relaxed_in": "r²SCAN", "starting_structure": "a calculated one from the Materials Project"}, "ground_state": {"method": "r²SCAN", "program": "dft", "energy_above_hull_meV_per_atom": 0, "magnetic_order": "none"}, "notes_on_the_results": {"notes": ["The free electrons' plasma energy is 4.94 eV (5.4 across c and 3.9 along c). The plasmon is given for light polarised across c, where the crystal conducts best. That polarisation's ε₁ first rises through zero at 1.22 eV, but with an ε₂ of 19 that is too damped to count as a plasmon. The lowest zero that is sharp, or has little loss, is the plasmon at 10.62 eV.", "Up to 8 eV, the mean ε₂ of the transitions between bands has a local peak of 32 at 1.6 eV. For light polarised across c, the ε₂ of the transitions between bands is already over 1 at 0.3 eV, the lowest energy that is looked at, so no onset is given. A clear window, in which it stays under 1 just above the plasmon, is looked for only where the plasmon lies under 5 eV.", "At 633 nm, by axis, ε is −4.0 + 21i across c and 1.6 + 24i along c. Depending on the polarisation, it reflects 58% across c and 55% along c, a contrast of 3 points.", "The absorption of a small sphere of it in water has no strong, clear peak between 0.5 and 5 eV, but rises to 120 μm² per μm³ by 5 eV. The sphere's plasmon needs ε₁ near −3.5 and a small ε₂.", "From 1.56 eV to 2.39 eV, ε₁ is negative for one polarisation and positive for another, and that is the widest of several such stretches. But to count as hyperbolic it has to be larger in size than ε₂ in both, and no such range is 0.05 eV wide. Within that stretch it comes nearest at 1.66 eV, where ε is −7.3 + 31i across c and 6.0 + 25i along c.", "The remaining notes are on the crystal's structure and ground state.", "Learned potentials relaxed some other structures of this formula and put them higher, and DFT didn't calculate them, so one may still be lower."]}, "run_times": {"this_property": ["r²SCAN single point with independent-particle optics (5 atoms, 512 k-points, 43 empty bands, k·p interpolation between the k-points): 13 min on 4 vCPUs (AMD EPYC)."]}}